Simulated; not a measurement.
{"formula": "TiCo5Ga4", "space_group": "P4/mmm", "property": "plasma frequency and Fermi velocity", "method": {"name": "r²SCAN", "program": "The DFT code and BoltzTraP2 26.3.1", "known_error": "In our tests on 28 metals, its plasma frequencies missed the measured ones by 13% in the median and were mostly too high, most of all in the magnets Fe and FeSn, at 1.7 and 2.6 times the measured."}, "notes": ["BoltzTraP2 interpolated the bands from 1584 irreducible k-points. The sums over the Fermi surface are at 300 K, without spin–orbit coupling. The plasma frequency is Drude's, unscreened. All electrons are taken to have one mean free path λ, which isn't calculated. Correlations that make electrons heavier are left out.", "These are the figures of the magnetic order that is given, and can change much with that order.", "The remaining notes are on the crystal's structure and ground state.", "r²SCAN puts the magnetic metals Cr, Fe and Co too low in energy beside many of their compounds, so one that has been made can seem unstable, most of all where that element is among its competing phases.", "r²SCAN can give a metal moments that are too large, or that the real one lacks, and can choose the wrong order."], "structure": {"cell": {"a": 2.934, "c": 13.939}, "sites": [["Ti", "1a", 0, 0, 0], ["Co", "1d", 0.5, 0.5, 0.5], ["Co", "2h", 0.5, 0.5, 0.1009], ["Co", "2h", 0.5, 0.5, 0.3016], ["Ga", "2g", 0, 0, 0.2034], ["Ga", "2g", 0, 0, 0.4011]], "relaxed_in": "r²SCAN", "starting_structure": "a calculated one from the Alexandria database"}, "values": {"plasma_frequency_eV": 3.67, "rms_fermi_velocity_1e5_m_per_s": 4.7, "resistivity_times_mean_free_path_1e-16_ohm_m2": 17.6, "lowest_plasma_frequency_eV": 0.55, "highest_plasma_frequency_eV": 4.48, "resistivity_times_mean_free_path_along_best_axis_1e-16_ohm_m2": 11.9, "resistivity_times_mean_free_path_along_worst_axis_1e-16_ohm_m2": 644}, "ground_state": {"method": "r²SCAN", "program": "dft", "energy_above_hull_meV_per_atom": 61, "magnetic_order": "antiferromagnetic"}, "notes_on_the_results": {"notes": ["The plasma frequency is 4.48 eV in the ab plane and 0.55 along c, with a root mean square of 3.67. On their own k-mesh, these sums have 0.28 states per eV and atom at the Fermi level.", "The resistivity times λ is 11.9 × 10⁻¹⁶ Ω m² in the ab plane and 644 along c, with a harmonic mean of 17.6."]}, "run_times": {"this_property": ["r²SCAN single point with band energies, 14 runs (20 atoms, 392 k-points, spin-polarised): from 36 s (bands at 55 k-points) to 1.9 min (bands at 320 k-points) on 16 vCPUs (AMD EPYC), summing to 19 min.", "BoltzTraP2, band interpolation and Boltzmann transport, 5 runs (20 atoms, 32 bands): from 5 s (120 irreducible k-points) to 25 s (1,584 irreducible k-points) on 4 vCPUs (Intel Xeon), summing to 54 s.", "Together these used 5.1 vCPU-hours."]}}